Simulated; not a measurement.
{"formula": "AgCuGa2Te2Se2", "space_group": "C2", "property": "orbital make-up of the electronic states", "method": {"name": "r²SCAN+rVV10, with Löwdin's projections of the states", "program": "our DFT code", "known_error": "In our tests on 61 crystals, our DFT code and VASP agreed within 0.05 eV on a centre and 1 point on a share nine times in ten, but another choice of orbitals often changes a share by 10 to 60% of itself, and typically moves a centre by 0.1 eV, or by 0.3 for an early metal's d and 0.7 for a metal's p."}, "notes": ["Our DFT code projects the states on free atoms' orbitals, made orthogonal by Löwdin's method, and our own script averages over energy, so counts and shares are approximate.", "A shell's centre is the mean energy of the middle 80% of its filled states, over all its element's atoms, and its marks are the means around their 10% and 90% points. Its count includes its share of the bonds, so a formally empty shell has one too.", "Energies are from the valence-band top, and states are counted down to −12 eV, or −17 for Ga 4s, Ga 4p, Te 5s, Te 5p and Se 4p. A shell may have gaps between its marks, so its centre is a mean and needn't be a level. Weight in a distant band can pull a mark far out, and the centre too.", "The shares of the highest filled and the lowest empty state are means over any states that are degenerate with them. Those within 0.3 eV can differ, since a flatter band nearby can outweigh that state.", "The rest of the states lies in shells that aren't named, such as most elements' outer s, or in no orbital, as between the atoms. At the lowest empty state it is so large that the named shells are a poor description. Most metals' empty p shells aren't projected on, so their neighbours' counts and shares take in part of that weight.", "These states are calculated without spin–orbit coupling, which would split Se 4p and Te 5p.", "The remaining notes are on the crystal's structure and ground state.", "r²SCAN+rVV10 puts Cu's and Ag's filled d levels too high, so such a compound's gap is typically 0.6 to 1.1 eV too narrow, and can close.", "With spin–orbit coupling a gap in r²SCAN+rVV10 is usually too narrow, so it needn't be nearer the real one than the gap without."], "caution": "Some of these results are doubtful; see the notes after them.", "structure": {"cell": {"a": 8.38, "b": 11.56, "c": 5.911, "beta": 134.21}, "sites": [["Ag", "2a", 0, 0, 0], ["Cu", "2b", 0, 0.7792, 0.5], ["Ga", "2a", 0, 0.5096, 0], ["Ga", "2b", 0, 0.2717, 0.5], ["Te", "4c", 0.2378, 0.6477, 0.9853], ["Se", "4c", 0.2315, 0.3855, 0.466]], "relaxed_in": "r²SCAN+rVV10", "starting_structure": "a calculated one from the Materials Project"}, "values": {"filled_shells": {"Ag 4d": {"electrons_per_atom": 9.9, "centre_eV": -3.91, "lower_mark_eV": -4.8, "upper_mark_eV": -2.1}, "Cu 3d": {"electrons_per_atom": 9.8, "centre_eV": -1.91, "lower_mark_eV": -3.3, "upper_mark_eV": -0.8}, "Ga 4s": {"electrons_per_atom": 1.1, "centre_eV": -7.48, "lower_mark_eV": -13.1, "upper_mark_eV": -3.9}, "Ga 4p": {"electrons_per_atom": 1.8, "centre_eV": null, "lower_mark_eV": null, "upper_mark_eV": -1.8}, "Te 5s": {"electrons_per_atom": 1.7, "centre_eV": -11.54, "lower_mark_eV": -12.1, "upper_mark_eV": -7.1}, "Te 5p": {"electrons_per_atom": 4.4, "centre_eV": -3.01, "lower_mark_eV": -5.8, "upper_mark_eV": -0.6}, "Se 4p": {"electrons_per_atom": 4.6, "centre_eV": -3.56, "lower_mark_eV": -6.2, "upper_mark_eV": -1.0}}, "shares_within_0.3_eV_of_the_valence_band_top_percent": {"Te 5p": 39, "Se 4p": 25, "Cu 3d": 23, "Ag 4d": 7, "Ga 4p": 2, "Te 5s": 1, "the rest": 3}, "shares_within_0.3_eV_of_the_conduction_band_bottom_percent": {"Ga 4s": 26, "Se 4p": 12, "Te 5p": 10, "Te 5s": 8, "Ga 4p": 5, "Cu 3d": 2, "Ag 4d": 1, "the rest": 36}, "shares_of_the_highest_filled_state_percent": {"Te 5p": 43, "Se 4p": 24, "Cu 3d": 20, "Ag 4d": 7, "Ga 4p": 1, "Te 5s": 1, "the rest": 3}, "shares_of_the_lowest_empty_state_percent": {"Ga 4s": 29, "Te 5s": 10, "Se 4p": 7, "Te 5p": 6, "Ga 4p": 4, "Cu 3d": 1, "the rest": 42}}, "ground_state": {"method": "r²SCAN+rVV10", "program": "our DFT code", "energy_above_hull_meV_per_atom": 34, "magnetic_order": "none"}, "notes_on_the_results": {"notes": ["Part of Ga 4p lies far down, among the s bands, which pull its lower mark down to −13.0 eV, and can pull its centre too, which comes out at −5.55 eV, so neither is given as a value.", "At the conduction-band bottom the band is so light that few k-points lie near it, so the shares within 0.3 eV of it may be off by 10 points."]}, "run_times": {"this_property": ["Our DFT code, r²SCAN+rVV10 single point with density of states (8 atoms, 6×6×6 k-mesh, 11×11×11 k-mesh for the density of states): 57 s on 16 vCPUs (AMD EPYC)."]}}